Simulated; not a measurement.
{"series": "Sharp joins of MoSi2 and TiN", "what_changes": "their faces or their orientation, and with those the strains of the match", "about": "These values are gathered from the members' own records, and the series may have further members that aren't given here. A pair of members is compared in the methods that have both. The methods disagree on it if two put it in opposite orders, each by more than any stated margin, and it's otherwise too close to tell if one is within that margin. Signs are counted likewise. A percentage is null where the mean size is within the margin. Agreement between methods doesn't show that they're right.", "quantities": [{"quantity": "the specific resistance at 300 K, in fΩ m²", "methods_and_checks": ["Landauer transmission at zero bias between perfect leads, by plane-wave DFT, with every method on one structure. The value is 1/G − (1/G₁ + 1/G₂)/2, where G₁ and G₂ are the ballistic conductances of the two leads alone. This method missed its lab check. On sharp joins of 27 pairs of elemental metals, the main method differed from the resistances measured in cold, mostly sputtered multilayers by a factor of 1.8 on average, with 16 too high, and several off by over threefold. A magnet counted by a quarter of the sum of its two spins' resistances. Without the 4 pairs that mix most in those samples the mean factor was 1.6. Where two pairs' measurements differ by over 75%, it ordered them rightly 83% of the time. Through a layer of h-BN it was many orders of magnitude under the one measurement, whose transferred sheet may not have been in clean contact. We found no usable measurement for a conducting liner, a residue or a compound's join."], "members": [{"member": "N-terminated TiN(111) | MoSi2(110)", "note": "7:3 cells of TiN:MoSi2, with their closest rows of metal or Si atoms 19° apart and strains of up to 0.6%. In r²SCAN, PBEsol and LAK: a crystal has few channels. ", "r²SCAN": 11.9, "PBEsol": 10.1, "LAK": 13.8}, {"member": "Ti-terminated TiN(111) | MoSi2(110)", "note": "7:3 cells of TiN:MoSi2, with their closest rows of metal or Si atoms 19° apart and strains of up to 0.6%. In r²SCAN, PBEsol and LAK: a crystal has few channels. ", "r²SCAN": 9.46, "PBEsol": 8.9, "LAK": 10.4}, {"member": "TiN(001) | MoSi2(110)", "note": "12:6 cells of TiN:MoSi2, with their closest rows of metal or Si atoms 3° apart and strains of up to 2.0%. In r²SCAN, PBEsol and LAK: a crystal has few channels. Other forms, in r²SCAN: 7.42 (0.01 J/m² higher).", "r²SCAN": 8.19, "PBEsol": 7.58, "LAK": 8.93}], "agreement": {"margin": 0.02, "all methods": {"on_each_member's_sign": {"agree": 3, "disagree": 0}, "on_each_pair's_order": {"agree": 3, "disagree": 0}}, "PBEsol against r²SCAN": {"on_each_member's_sign": {"agree": 3, "disagree": 0}, "on_each_pair's_order": {"agree": 3, "disagree": 0}, "mean_difference": -0.99, "mean_absolute_difference_as_percent_of_the_mean_size": 10.1, "mean_absolute_difference_in_changes_between_members_as_percent_of_their_mean_size": 33.4}, "LAK against r²SCAN": {"on_each_member's_sign": {"agree": 3, "disagree": 0}, "on_each_pair's_order": {"agree": 3, "disagree": 0}, "mean_difference": 1.19, "mean_absolute_difference_as_percent_of_the_mean_size": 12.1, "mean_absolute_difference_in_changes_between_members_as_percent_of_their_mean_size": 31.3}}}, {"quantity": "the work of adhesion (the least, where several interfaces were parted), in J/m²", "methods_and_checks": ["Plane-wave DFT, at 0 K, with the other methods as single points. Works of adhesion missed our lab check, on 12 similar pairs, nearly all with Cu. Clean cells at 0 K differed from the measurements, most of which were made hot, by 99% of their size on average (10 too high)."], "members": [{"member": "N-terminated TiN(111) | MoSi2(110)", "note": "7:3 cells of TiN:MoSi2, with their closest rows of metal or Si atoms 19° apart and strains of up to 0.6%.", "r²SCAN": 2.42, "PBEsol": 3.15, "RPBE": 1.83}, {"member": "Ti-terminated TiN(111) | MoSi2(110)", "note": "7:3 cells of TiN:MoSi2, with their closest rows of metal or Si atoms 19° apart and strains of up to 0.6%.", "r²SCAN": 4.35, "PBEsol": 4.57, "RPBE": 3.82}, {"member": "TiN(001) | MoSi2(110)", "note": "12:6 cells of TiN:MoSi2, with their closest rows of metal or Si atoms 3° apart and strains of up to 2.0%.", "r²SCAN": 1.22, "PBEsol": 1.39, "RPBE": 0.77}], "agreement": {"margin": 0.05, "all methods": {"on_each_member's_sign": {"agree": 3, "disagree": 0}, "on_each_pair's_order": {"agree": 3, "disagree": 0}}, "PBEsol against r²SCAN": {"on_each_member's_sign": {"agree": 3, "disagree": 0}, "on_each_pair's_order": {"agree": 3, "disagree": 0}, "mean_difference": 0.373, "mean_absolute_difference_as_percent_of_the_mean_size": 14.0, "mean_absolute_difference_in_changes_between_members_as_percent_of_their_mean_size": 17.9}, "RPBE against r²SCAN": {"on_each_member's_sign": {"agree": 3, "disagree": 0}, "on_each_pair's_order": {"agree": 3, "disagree": 0}, "mean_difference": -0.523, "mean_absolute_difference_as_percent_of_the_mean_size": 19.6, "mean_absolute_difference_in_changes_between_members_as_percent_of_their_mean_size": 4.5}}}]}